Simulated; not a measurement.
{"formula": "Co3S4", "space_group": "Fd-3m", "property": "lattice thermal conductivity", "of": {"temperature_K": 300}, "method": {"name": "the phonons' Boltzmann equation with three-phonon, four-phonon and isotope scattering but none by spins, and wave-like tunnelling between branches, on forces from r²SCAN", "program": "The DFT code, phono3py 4.13 and FourPhonon 1.3, with our own scripts for the force constants", "known_error": "In our test of r²SCAN near 300 K on 44 crystals that are bonded in three dimensions, it lay typically 13% above single crystals' measured values and 50% above polycrystals', and one in ten was off by a factor of 2. None of those was a metal or a magnet, or held hydrogen."}, "notes": ["The conductivity is a mean over directions, for the perfect lattice as it is at 0 K, whether or not that survives to this temperature.", "The force constants were fitted to the forces in 44 randomly displaced supercells, with Born charges found by perturbation theory with PBEsol+U, on the crystal as relaxed in that, with a U of 3.32 eV on Co.", "The forces are those of the antiferromagnetic state that was calculated, at 0 K. Heat that the spins carry is left out, and so is their scattering of phonons. That scattering would lower the lattice's part, above all where the spins are disordered. In our test at 300 K, MnF₂, MnO and MnTe, and NiO and Fe₂O₃ with a U, came out at 0.7 to 1.4 times their measured conductivities, but Cr₂O₃ at 3.4 times.", "The strongest bonds set the cubic forces' share, which says little of a loosely held atom.", "The carriers' medians are weighted by the heat that each mode carries, and that of the free path needn't be the product of the other two. These medians follow whichever modes still carry the heat, so more scattering can raise them.", "Branches are counted from the lowest at each wavevector.", "The phonons' mesh has 729 wavevectors, and a listed mode's share of the heat is that of all its equivalent wavevectors together. The modes nearest Γ also stand for the longer waves that the mesh misses, so their shares, and those of the lowest frequencies, depend on the mesh.", "Tunnelling between branches is in the conductivity, and is left out of the shares of the heat and of the medians.", "The grains' walls are taken to scatter every phonon.", "An element's sites are numbered in the order in which the structure lists them.", "The heat capacity and the diffusivity too are the vibrations' alone.", "Wavevectors q are in the reciprocal axes of the conventional cell.", "The remaining notes are on the crystal's structure and ground state.", "r²SCAN's large moments can open a gap in a chalcogenide or pnictide of Fe, Co or Ni that is really a metal, as FeSe is, though a real gap may also be over twice as wide.", "r²SCAN can choose the wrong magnetic order, or give one to a crystal that really has none."], "values": {"conductivity_W_per_m_K": 35, "isotopically_pure_conductivity_W_per_m_K": 36, "conductivity_in_100_nm_grains_W_per_m_K": 14, "frequency_below_which_heat_is_carried_in_100_nm_grains_cm-1": {"50%": 105, "90%": 248}, "percent_of_heat_by_the_lowest_three_branches_in_100_nm_grains": 64, "lattice_thermal_diffusivity_mm2_per_s": 15, "isochoric_heat_capacity_MJ_per_m3_K": 2.36, "heat_carriers": {"median_free_path_nm": 170, "median_speed_km_per_s": 3.5, "median_lifetime_ps": 40, "percent_of_heat_capacity_that_carries_half_the_heat": 1.2}, "frequency_below_which_heat_is_carried_cm-1": {"50%": 78, "90%": 183}, "percent_of_heat_by_frequency_cm-1": {"0 to 25": 9, "25 to 50": 26, "50 to 75": 13, "75 to 100": 19, "100 to 125": 15, "125 to 150": 5, "150 to 175": 3, "175 to 200": 3, "200 to 225": 2, "225 to 250": 2, "over 250": 4}, "percent_of_heat_by_branch": {"1": 26, "2": 33, "3": 24, "4": 2, "5": 2, "6": 0, "7 to 42": 12}, "modes_that_carry_the_most_heat": [{"branch": 3, "at": "q = (1/9, 1/9, 1/9)", "equivalent_wavevectors": 8, "frequency_cm-1": 43, "speed_km_per_s": 6.3, "lifetime_ps": 160, "percent_of_heat": 7.2}, {"branch": 1, "at": "q = (1/9, 1/9, 1/9)", "equivalent_wavevectors": 8, "frequency_cm-1": 24, "speed_km_per_s": 3.5, "lifetime_ps": 330, "percent_of_heat": 4.6}, {"branch": 2, "at": "q = (1/9, 1/9, 1/9)", "equivalent_wavevectors": 8, "frequency_cm-1": 24, "speed_km_per_s": 3.5, "lifetime_ps": 330, "percent_of_heat": 4.6}, {"branch": 2, "at": "q = (1/3, 1/9, 1/9)", "equivalent_wavevectors": 24, "frequency_cm-1": 48, "speed_km_per_s": 3.5, "lifetime_ps": 110, "percent_of_heat": 3.3}, {"branch": 2, "at": "q = (2/9, 2/9, 0)", "equivalent_wavevectors": 12, "frequency_cm-1": 42, "speed_km_per_s": 3.8, "lifetime_ps": 160, "percent_of_heat": 3.0}, {"branch": 3, "at": "q = (1/3, 1/9, 1/9)", "equivalent_wavevectors": 24, "frequency_cm-1": 80, "speed_km_per_s": 5.9, "lifetime_ps": 34, "percent_of_heat": 2.8}, {"branch": 1, "at": "q = (1/3, 1/9, 1/9)", "equivalent_wavevectors": 24, "frequency_cm-1": 48, "speed_km_per_s": 3.7, "lifetime_ps": 76, "percent_of_heat": 2.5}, {"branch": 3, "at": "q = (2/9, 2/9, 0)", "equivalent_wavevectors": 12, "frequency_cm-1": 69, "speed_km_per_s": 6.0, "lifetime_ps": 54, "percent_of_heat": 2.5}], "heat_capacity_weighted_anharmonic_linewidth_percent_of_frequency": 0.39, "cubic_forces_at_classical_thermal_displacements_percent_of_harmonic": 15, "four_phonon_percent_of_heat_carrying_phonons_scattering": 4, "tunnelling_percent_of_conductivity": 1}, "structure": {"origin_choice": 2, "cell": {"a": 9.446}, "sites": [["Co", "8a", 0.125, 0.125, 0.125], ["Co", "16d", 0.5, 0.5, 0.5], ["S", "32e", 0.2618, 0.2618, 0.2618]], "relaxed_in": "r²SCAN", "starting_structure": "a measured one from the Crystallography Open Database"}, "ground_state": {"method": "r²SCAN", "program": "dft", "energy_above_hull_meV_per_atom": 0, "magnetic_order": "antiferromagnetic"}, "notes_on_the_results": {"notes": ["The conductivity would be 5% higher without four-phonon scattering, and 1% lower in the relaxation-time approximation.", "Our own correction for the longest sound waves, which phono3py's mesh samples poorly, gives 12% of the conductivity.", "By the fitted force constants, the lowest optical mode at Γ is 156 cm⁻¹, with 79% of its kinetic energy on Co (79% on Co1) and 21% on S; and the lowest mode of the waves that double the cell, at L, is 91 cm⁻¹, moving the atoms mostly across the wavevector, with 56% of its kinetic energy on Co (41% on Co2 and 15% on Co1) and 44% on S.", "A separate calculation of its harmonic spectrum, by frozen waves, found no imaginary mode at its own wavevectors."]}, "run_times": {"this_property": ["Drawing of randomly displaced supercells: 2 s on 4 vCPUs (Intel Xeon).", "r²SCAN single point, 48 runs (spin-polarised): from 44 s (42 atoms, 36 k-points) to 4.9 min (70 atoms, 72 k-points) on 16 vCPUs (AMD EPYC), summing to 80 min.", "PBEsol+U single point, 5 runs (14 atoms, spin-polarised): from 10 s (3×3×3 k-mesh, light settings) to 24 s (6×6×6 k-mesh) on 4 vCPUs (AMD EPYC), summing to 70 s.", "PBEsol+U search for the lowest filling of the orbitals, 2 runs (14 atoms, 16 k-points, spin-polarised, light settings): 6 to 17 s each on 4 vCPUs (AMD EPYC).", "PBEsol+U relaxation (14 atoms, 5×5×5 k-mesh, spin-polarised, 4 steps): 30 s on 4 vCPUs (AMD EPYC).", "PBEsol+U single point with band energies, 3 runs (14 atoms, 6×6×6 k-mesh, spin-polarised): from 32 s (bands at 11 k-points) to 42 s (bands at 30 k-points) on 4 vCPUs (AMD EPYC), summing to 1.9 min.", "PBEsol+U DFPT permittivity and Born charges with their ground state (14 atoms, 5×5×5 k-mesh, 10×10×10 k-mesh for the field's response in a reduced basis, spin-polarised): 3.4 min on 16 vCPUs (AMD EPYC).", "phono3py and FourPhonon, phonon Boltzmann transport with three-phonon scattering and randomly sampled four-phonon processes, after a fit of force constants to given forces (14 atoms, 729 three-phonon q-points): 1.9 min on 16 vCPUs (AMD EPYC).", "Together these used 23 vCPU-hours."]}}